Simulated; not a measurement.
{"formula": "Sr2Ca3P4", "space_group": "P2_1/c", "property": "Seebeck coefficient against doping and temperature", "of": {"carriers": "holes"}, "method": {"name": "Boltzmann equation at a constant relaxation time, on r²SCAN's bands with spin–orbit coupling", "program": "The DFT code and BoltzTraP2 26.3.1", "known_error": "In our only tests with gaps over 1 eV in r²SCAN, on three oxides and TiCoSb, whose gaps reach 2.2 eV, it fell short of all 14 measured coefficients, typically by a third."}, "notes": ["BoltzTraP2 interpolated the bands from 550 k-points that symmetry leaves distinct, and misses further points near the edges by about 3 meV.", "Each mass is that of one parabolic band with as many holes and the same conductivity or Seebeck coefficient. Those are of the holes alone, and count the undoped crystal's own among them.", "The values without an axis are for grains of all orientations side by side. In so low a symmetry the axes are the conductivity's principal ones, which are found anew at each doping and temperature.", "While one sign of carrier conducts, the coefficient depends on how the relaxation time changes with energy, and not on its length. The second set of values has scattering in proportion to the density of states, which in doped crystals missed measurements by more, nearly always falling short, and sometimes had the wrong sign.", "The highest power factor is sought among the dopings of 10¹⁷ to 10²¹ per cm³ that give the coefficient the carriers' own sign, and leave the Fermi level within 0.5 eV of the gap.", "Doping only moves the Fermi level in the static crystal's bands, which is crude at 10²¹ per cm³. Phonon drag and polarons are left out, and whether the crystal can be so doped or so heated isn't calculated.", "The remaining notes are on the crystal's structure and ground state.", "The gap in r²SCAN is typically 20 to 30% too narrow, by our tests."], "caution": "Some of these results are doubtful; see the notes after them.", "structure": {"cell": {"a": 8.281, "b": 7.725, "c": 7.675, "beta": 113.98}, "sites": [["Sr", "4e", 0.3084, 0.1805, 0.4505], ["Ca", "2a", 0, 0, 0], ["Ca", "4e", 0.2844, 0.6518, 0.2859], ["P", "4e", 0.0054, 0.106, 0.6074], ["P", "4e", 0.3939, 0.5364, 0.6762]], "relaxed_in": "r²SCAN", "starting_structure": "a guess, made by putting other elements into another crystal's structure, and relaxing or resizing it with learned potentials"}, "values": {"net_doping_per_cm3": [1e+18, 1e+19, 1e+20, 1e+21], "seebeck_coefficient_microvolt_per_K": {"300 K": [592, 396, 216, 82], "600 K": [701, 504, 309, 128], "900 K": [249, 535, 350, 157]}, "seebeck_coefficient_with_scattering_by_density_of_states_microvolt_per_K": {"300 K": [503, 307, 130, 35], "600 K": [618, 420, 228, 71], "900 K": [309, 473, 286, 105]}, "seebeck_coefficient_by_axis_microvolt_per_K": {"best conducting": {"300 K": [602, 405, 225, 86], "600 K": [708, 510, 315, 131], "900 K": [478, 546, 352, 157]}, "second": {"300 K": [576, 379, 195, 54], "600 K": [672, 474, 279, 101], "900 K": [-347, 505, 328, 142]}, "third": {"300 K": [564, 368, 194, 98], "600 K": [698, 501, 309, 138], "900 K": [200, 499, 362, 176]}}, "conductivity_over_relaxation_time_1e18_per_ohm_m_s": {"300 K": [0.027, 0.27, 2.5, 21], "600 K": [0.021, 0.21, 2.1, 17], "900 K": [0.032, 0.16, 1.6, 14]}, "conductivity_over_relaxation_time_by_axis_1e18_per_ohm_m_s": {"best conducting": {"300 K": [0.056, 0.55, 5.4, 49], "600 K": [0.047, 0.47, 4.6, 40], "900 K": [0.059, 0.37, 3.6, 32]}, "second": {"300 K": [0.016, 0.16, 1.4, 8.9], "600 K": [0.01, 0.1, 0.96, 6.7], "900 K": [0.021, 0.07, 0.66, 5.2]}, "third": {"300 K": [0.0093, 0.091, 0.79, 6.1], "600 K": [0.0064, 0.064, 0.62, 5.2], "900 K": [0.015, 0.053, 0.5, 4.4]}}, "undoped_seebeck_coefficient_microvolt_per_K": {"600 K": -160, "900 K": -182}, "undoped_seebeck_coefficient_with_scattering_by_density_of_states_microvolt_per_K": {"600 K": 247, "900 K": -77}, "undoped_seebeck_coefficient_by_axis_microvolt_per_K": {"best conducting": {"600 K": 118, "900 K": -4}, "second": {"600 K": -847, "900 K": -622}, "third": {"600 K": 370, "900 K": 268}}, "undoped_conductivity_over_relaxation_time_1e18_per_ohm_m_s": {"600 K": 0.00051, "900 K": 0.03}, "undoped_conductivity_over_relaxation_time_by_axis_1e18_per_ohm_m_s": {"best conducting": {"600 K": 0.00079, "900 K": 0.046}, "second": {"600 K": 0.00051, "900 K": 0.031}, "third": {"600 K": 0.00024, "900 K": 0.012}}, "undoped_carriers_of_each_sign_per_cm3": {"600 K": 1.1e+16, "900 K": 7.2e+17}, "fermi_level_below_the_valence_band_top_eV": {"300 K": [-0.11, -0.05, 0.02, 0.13], "600 K": [-0.29, -0.17, -0.05, 0.1], "900 K": [-0.47, -0.32, -0.14, 0.06]}, "conductivity_mass_in_electron_masses": {"300 K": [1.0, 1.1, 1.1, 1.3], "600 K": [1.3, 1.3, 1.4, 1.6], "900 K": [1.7, 1.7, 1.8, 2.1]}, "seebeck_mass_in_electron_masses": {"300 K": [2.2, 2.2, 2.4, 2.9], "600 K": [2.5, 2.5, 2.5, 2.5], "900 K": [2.4, 2.4, 2.3, 2.2]}, "highest_power_factor_over_relaxation_time_1e10_W_per_m_K2_s": {"300 K": 16, "600 K": 31, "900 K": 35}, "doping_at_that_power_factor_per_cm3": {"300 K": 5e+20, "600 K": 6e+20, "900 K": 7e+20}, "seebeck_coefficient_at_that_power_factor_microvolt_per_K": {"300 K": 118, "600 K": 172, "900 K": 186}, "gap_of_these_bands_eV": 1.11}, "ground_state": {"method": "r²SCAN", "program": "dft", "energy_above_hull_meV_per_atom": 0, "magnetic_order": "none"}, "notes_on_the_results": {"notes": ["The undoped crystal's own electrons and holes change the coefficient by 10 μV/K or more up to 10¹⁹ per cm³ at 900 K, and the second set's often at heavier doping and lower temperature too. Those values hang on the gap, and on giving electrons and holes the same relaxation time. r²SCAN usually makes a gap too narrow. HSE06 gives these bands a gap of 1.53 eV.", "The bands have a gap of 1.11 eV, against a gap of 1.11 eV without spin–orbit coupling.", "Within 0.3 eV of their top, the valence bands have maxima at a point near k = (0, 0, 0.38) (2 valleys) and at the zone-boundary point k = (0.5, 0, 0) (one valley, 0.11 eV lower). Here k is in the reciprocal axes of the conventional cell. Valleys with a barrier of under 15 meV between them count as one.", "The undoped values hang on the gap, and the coefficient above all on the assumption that electrons and holes have the same relaxation time. At 600 K the two sets disagree even in its sign, so the bands alone don't settle it. At 600 K they hold only for a perfect crystal, since a real one's defects can outnumber so few carriers. At 600 K the coefficient can be tens of μV/K off, since the sums count no state over 18 kT from the Fermi level. At 300 K the gap is too wide for the sums to give them."]}, "run_times": {"this_property": ["r²SCAN+SOC single point with band energies, 4 runs (18 atoms, 3×3×3 k-mesh): from 32 s (bands at 32 k-points) to 2.1 min (bands at 261 k-points) on 16 vCPUs (AMD EPYC), summing to 5.2 min.", "BoltzTraP2, band interpolation and Boltzmann transport (18 atoms, 16 bands, 550 irreducible k-points): 13 s on 4 vCPUs (Intel Xeon).", "BoltzTraP2, band interpolation and search for valleys (18 atoms, 16 bands, 550 irreducible k-points): 8 s on 4 vCPUs (Intel Xeon).", "Together these used 85 vCPU-minutes."]}}